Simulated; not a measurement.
{"formula": "Sc2PtCu2AuAl2", "space_group": "P-4m2", "property": "Bader charges", "method": {"name": "r²SCAN, with Bader's analysis of the density", "program": "our DFT code", "known_error": "In our tests on over 100 crystals, our DFT code's and VASP's mean charges of an element differed by 0.01 e in the median, and by about 0.3 e at most, in perchlorates, where our DFT code's match a calculation with all the electrons."}, "notes": ["A Bader charge is not an oxidation state: in a salt it's usually smaller, and in an alloy it also counts how the atoms share the space.", "Our own script averages the atoms' charges, and gives any maximum of the density on a bond between two like atoms of a non-metal or metalloid to those atoms.", "Electrons between the atoms, as in an electride, count as an atom's unless the density has a maximum there.", "The values leave out spin–orbit coupling."], "values": {"mean_charges_e": {"Sc": 1.6, "Pt": -2.52, "Cu": -0.64, "Au": -2.1, "Al": 1.36}, "mean_basin_volumes_Å3": {"Sc": 10.0, "Pt": 27.6, "Cu": 16.4, "Au": 26.8, "Al": 9.5}}, "structure": {"cell": {"a": 4.461, "c": 6.333}, "sites": [["Sc", "2g", 0, 0.5, 0.2462], ["Pt", "1a", 0, 0, 0], ["Cu", "1b", 0.5, 0.5, 0], ["Cu", "1d", 0, 0, 0.5], ["Au", "1c", 0.5, 0.5, 0.5], ["Al", "2g", 0, 0.5, 0.7579]], "relaxed_in": "r²SCAN", "starting_structure": "a calculated one from the Open Quantum Materials Database"}, "ground_state": {"method": "r²SCAN", "program": "our DFT code", "energy_above_hull_meV_per_atom": 70, "magnetic_order": "none"}, "run_times": {"this_property": ["Our DFT code, r²SCAN single point with Bader charges (8 atoms, 720 k-points): 41 s on 4 vCPUs (AMD EPYC)."]}}